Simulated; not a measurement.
{"formula": "Gd2HgO4", "space_group": "C2/m", "property": "effective masses", "method": {"name": "r²SCAN without spin–orbit coupling or phonons, as the bare bands' conductivity masses, averaged over each edge's carriers at 300 K", "program": "The DFT code and BoltzTraP2 26.3.1", "known_error": "We have no test on magnets or on bands as narrow as its holes', whose masses depend strongly on the functional, and whose real carriers often hop as small polarons."}, "notes": ["A carrier's mass is the harmonic mean over directions.", "The distance to the next band is the least at one k-point, among the states within 0.1 eV of the edge.", "The moments are held in their order, which a real crystal may have lost at 300 K. Another order, even of nearly the same energy, can halve or double a heavy mass.", "The remaining notes are on the crystal's structure and ground state.", "The gap in r²SCAN is typically 20 to 30% too narrow, by our tests.", "r²SCAN can choose the wrong magnetic order, or give one to a crystal that really has none."], "caution": "Some of these results are doubtful; see the notes after them.", "values": {"electron_mass_mₑ": 1.3, "electron_masses_by_direction_mₑ": {"at 17° from a": 0.81, "along b": 1.3, "at 17° from the normal to the ab plane": 3.2}, "electron_density_of_states_mass_mₑ": 1.4, "effective_density_of_conduction_states_at_300_K_per_cm3": 4.1e+19, "distance_to_the_next_conduction_band_of_its_spin_eV": 0.24, "hole_mass_mₑ": 5.6, "hole_masses_by_direction_mₑ": {"at 8° from a": 3.7, "along b": 5.7, "at 8° from the normal to the ab plane": 11}, "hole_density_of_states_mass_mₑ": 14, "effective_density_of_valence_states_at_300_K_per_cm3": 1.2e+21, "distance_to_the_next_valence_band_of_its_spin_eV": 0.0}, "structure": {"cell": {"a": 13.679, "b": 3.687, "c": 10.134, "beta": 121.94}, "sites": [["Gd", "4i", 0.1195, 0, 0.4605], ["Gd", "4i", 0.3401, 0, 0.2001], ["Hg", "4i", 0.3864, 0, 0.8389], ["O", "4i", 0.0817, 0, 0.6533], ["O", "4i", 0.2686, 0, 0.3875], ["O", "4i", 0.298, 0, 0.9441], ["O", "4i", 0.4645, 0, 0.7204]], "relaxed_in": "r²SCAN", "starting_structure": "a calculated one from the Materials Project"}, "ground_state": {"method": "r²SCAN", "program": "dft", "energy_above_hull_meV_per_atom": 0, "magnetic_order": "antiferromagnetic", "kind_of_order_is_decided_in_this_method": false}, "notes_on_the_results": {"notes": ["HSE06 puts a band edge in another valley, so the masses may differ from these.", "The magnetic cell is twice as large as the crystal's primitive cell. That folds the bands, so the next band can be the same one, brought from another wavevector.", "The remaining notes are on the crystal's structure and ground state.", "The magnetic order is undecided, since the lowest states are too close to rank with confidence."]}, "run_times": {"this_property": ["r²SCAN single point with band energies, 8 runs (28 atoms, 100 k-points, spin-polarised): from 33 s (bands at 1 k-point) to 3.8 min (bands at 263 k-points) on 16 vCPUs (Intel Xeon), summing to 18 min.", "BoltzTraP2, band interpolation and Boltzmann transport (28 atoms, 28 bands, 537 irreducible k-points): 8 s on 4 vCPUs (AMD EPYC).", "Together these used 4.8 vCPU-hours."]}}